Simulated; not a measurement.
{"material": "amorphous SiO₂/largely crystalline HfO₂ with an oxide layer of 75% Rb and 25% Ge", "family": "dipole layers between amorphous silica and largely crystalline hafnia", "design": {"dopant": "Rb", "codopant": "Ge", "share": 25}, "added_cations_1e14_per_cm2": {"Ge": 1.81, "Rb": 5.44}, "method": "Learned potentials made this structure. NEP89 quenched the two films, and PET-MAD relaxed them, and then, with every mass set to 25 u, melted the middle of the stack at 5000 K, held it at 3200 K for 4.5 ps, cooled it to 1400 K in 9 ps and then to 100 K, and relaxed it. r²SCAN at 500 eV (PAW, Γ point, dipole correction) then relaxed it for up to 12 steps, towards 0.12 eV/Å. Atoms tagged 0 stayed where the potentials put them, and those tagged 2 moved as one body. The undoped stacks' and crystalline oxides' values were calculated beforehand in the DFT code, with the same PAW files. A threshold shift is the vacuum step of a blank, which is the same stack with a layer of HfO₂, less this stack's.", "check_against_measurements": "This method missed its check: for six elements, differences between mean shifts were 0.32 V off, where 0.25 was allowed and predicting no change gives 0.44. That supports a large change's direction, and not its size. The other quantities are unchecked. No measured shift was compared for Ge. No measured shift was compared for Rb.", "limits": "There is no silicon channel, gate metal or fixed charge, and the layer was put at the interface by hand. The potentials have no explicit long-range electrostatics. PET-MAD's energies favour large dipoles more than r²SCAN's do, so it probably exaggerates differences between layers. The slab's free faces can set its gap. The melt's height is fixed by an assumed volume for each oxide, which the added thickness mostly repeats.", "note": "This is one small glass. Its step scatters from glass to glass by 0.6 to 1.2 V, depending on the layer, so only the mean of many is a prediction. A state's shares are as the DFT code divides it among the atoms, and another division would give other shares.", "zero_of_the_shifts": "The blank only adds HfO₂ to HfO₂, which should shift nothing, yet its vacuum step lies 0.26 ± 0.05 V from that of the stack with no layer, for an unknown cause. So the zero of these shifts is unsure by about that much, and those from the blank were mostly more negative than the measured ones.", "threshold_shift_of_all_cells_V": {"mean": -1.638, "standard_error": 0.102, "cells": 123, "mean_from_the_stack_with_no_layer": -1.373}, "r2SCAN": {"vacuum_step_hafnia_less_silica_eV": -0.01, "slab_gap_eV": 3.825, "highest_filled_state_shares": {"O": 0.95, "Si": 0.0, "Hf": 0.04, "Ge": 0.0, "Rb": 0.0}, "lowest_empty_state_shares": {"O": 0.66, "Si": 0.22, "Hf": 0.01, "Ge": 0.01, "Rb": 0.11}, "threshold_shift_V": -1.483, "largest_force_left_eV_per_angstrom": 0.073, "dopants": {"Ge": {"effective_coordination_number": 3.96, "oxygen_bond_angstrom": 1.77, "share_of_its_oxygens_on_Si": 0.25, "share_of_its_oxygens_on_Hf": 0.62}, "Rb": {"effective_coordination_number": 5.13, "oxygen_bond_angstrom": 2.903, "share_of_its_oxygens_on_Si": 0.56, "share_of_its_oxygens_on_Hf": 0.48}}, "Si_O_Si_bridges": 45, "oxygens_on_one_Si": 6, "O_O_bonds": 0}, "HSE06_on_that_structure": {"vacuum_step_hafnia_less_silica_eV": -0.116, "slab_gap_eV": 4.809}, "structure_from_the_learned_potentials": {"cell_angstrom": [10.5, 10.5, 29.0], "elements": "O Si Si O O Si Si O O Si O O Si O O O O O Si O O O O O O O O O Si O O Si O O O Si Si O O O Si O O O Si O O Si O O Si Si Si O Si O O O O Si O O Si Si Si O Si Si O O O O Hf Hf O Hf Hf O O O Hf Hf O O O O O O O O O O Hf O O O Hf Hf Hf O O O O O O Hf O Hf O O O O O O O O O Hf Hf Hf O O O Hf O O O Hf O O Hf Hf Hf O O Hf O O Hf O O Hf O Hf Ge Rb Rb O Rb O Rb O Rb O O Rb O O Ge", "tags": "100010111110100100110000101010101110111100001000010111000110101000100110121112112212122212122221121221112221121211222221211111121211212222111122111111111111111", "positions_angstrom": [[0.09, 10.454, 9.949], [2.773, 7.508, 5.942], [5.548, 6.995, 6.746], [3.584, 1.217, 7.687], [1.381, 3.971, 10.398], [3.217, 6.475, 8.452], [0.07, 4.878, 10.362], [3.016, 3.834, 12.396], [4.19, 10.264, 10.159], [4.678, 10.18, 11.797], [8.341, 2.494, 9.047], [2.497, 7.604, 7.541], [2.873, 3.514, 10.804], [8.548, 8.969, 5.784], [0.393, 4.509, 6.52], [1.091, 8.689, 11.704], [6.854, 7.806, 7.258], [10.115, 5.268, 8.884], [3.95, 1.16, 9.323], [4.183, 8.734, 12.489], [9.142, 8.653, 8.354], [6.147, 5.694, 5.984], [2.276, 0.732, 5.554], [8.913, 0.657, 7.321], [2.802, 6.829, 10.038], [10.33, 0.14, 5.177], [0.534, 0.699, 12.572], [8.212, 4.478, 7.228], [0.119, 10.078, 11.58], [4.796, 1.503, 5.404], [9.324, 4.029, 11.034], [2.027, 4.667, 6.474], [6.414, 6.068, 16.339], [8.949, 9.762, 11.741], [5.34, 2.012, 9.576], [0.05, 9.358, 8.775], [5.467, 3.613, 9.422], [2.87, 2.014, 10.195], [6.358, 10.005, 11.774], [3.302, 6.35, 13.305], [6.69, 4.342, 6.685], [7.545, 0.778, 5.061], [4.416, 7.71, 5.79], [2.776, 3.269, 6.064], [7.713, 0.148, 11.172], [5.593, 3.934, 7.827], [2.401, 5.958, 5.506], [9.656, 5.201, 7.336], [9.346, 6.672, 6.725], [7.9, 1.787, 11.518], [8.824, 0.057, 5.789], [3.538, 4.764, 13.661], [1.364, 7.461, 10.642], [0.732, 8.007, 9.298], [1.202, 10.078, 5.882], [2.55, 5.073, 7.962], [4.798, 6.534, 8.106], [0.439, 6.212, 11.204], [4.146, 4.293, 10.082], [6.364, 1.635, 5.818], [6.764, 4.041, 10.349], [6.475, 1.238, 7.4], [8.098, 3.087, 10.528], [3.366, 1.736, 6.171], [7.773, 1.135, 8.383], [0.888, 9.844, 7.472], [4.193, 7.668, 13.748], [8.456, 7.984, 7.05], [6.737, 3.186, 5.573], [3.624, 8.202, 15.185], [7.546, 0.066, 9.56], [1.851, 8.677, 5.288], [4.48, 3.342, 19.901], [4.562, 2.181, 23.514], [4.65, 1.912, 18.44], [8.058, 3.786, 19.75], [3.179, 3.59, 16.814], [2.811, 1.032, 23.938], [6.694, 2.188, 19.896], [8.031, 9.086, 18.449], [2.809, 10.098, 22.41], [6.315, 10.097, 22.408], [9.592, 9.822, 20.318], [4.562, 3.434, 21.932], [2.899, 9.937, 20.298], [6.314, 8.724, 23.878], [9.812, 8.723, 23.89], [8.073, 8.686, 21.927], [2.633, 7.574, 19.506], [2.81, 6.285, 23.939], [6.239, 10.003, 20.282], [4.562, 0.709, 22.123], [9.81, 4.843, 22.414], [8.062, 5.962, 22.119], [6.313, 1.032, 23.937], [2.793, 2.201, 19.979], [7.831, 0.515, 19.361], [4.562, 7.431, 23.51], [6.097, 5.822, 18.366], [1.054, 8.685, 21.927], [8.064, 3.436, 21.93], [10.443, 7.342, 19.503], [7.168, 1.002, 17.435], [5.13, 4.601, 13.913], [1.061, 0.712, 22.121], [2.809, 4.844, 22.417], [4.561, 5.959, 22.124], [0.782, 2.718, 19.814], [1.677, 9.332, 17.715], [6.314, 3.473, 23.885], [2.839, 4.811, 20.358], [8.064, 0.712, 22.118], [1.922, 6.28, 17.319], [9.25, 2.137, 19.447], [1.061, 3.434, 21.934], [2.808, 8.724, 23.878], [6.312, 6.284, 23.937], [8.064, 2.179, 23.512], [6.312, 4.845, 22.414], [8.341, 7.799, 19.831], [4.563, 8.684, 21.927], [2.708, 4.276, 14.97], [4.396, 4.531, 18.22], [2.896, 0.689, 18.47], [8.115, 5.919, 18.895], [4.743, 7.297, 18.024], [0.946, 0.772, 19.139], [8.063, 7.431, 23.51], [6.302, 7.341, 19.918], [9.808, 3.471, 23.888], [0.999, 9.17, 19.678], [3.03, 7.934, 17.196], [1.058, 7.432, 23.511], [6.162, 4.679, 20.272], [9.809, 6.28, 23.939], [9.812, 10.093, 22.412], [9.812, 1.028, 23.939], [1.06, 5.96, 22.123], [4.696, 8.618, 19.748], [5.777, 7.219, 13.883], [5.055, 2.874, 16.132], [1.474, 5.884, 19.255], [2.812, 3.474, 23.89], [1.061, 2.178, 23.516], [6.417, 5.668, 14.636], [9.492, 5.604, 16.486], [6.437, 9.091, 16.228], [4.296, 0.912, 12.663], [2.386, 0.258, 14.48], [7.908, 5.068, 14.095], [0.09, 3.174, 13.476], [1.375, 3.914, 18.285], [6.734, 7.054, 11.11], [10.034, 4.519, 20.258], [2.461, 1.791, 16.825], [6.354, 2.16, 13.889], [7.096, 3.809, 17.857], [4.224, 9.674, 18.038], [6.096, 2.381, 17.472]]}, "structure_after_r2SCAN": {"cell_angstrom": [10.5, 10.5, 29.0], "elements": "O Si Si O O Si Si O O Si O O Si O O O O O Si O O O O O O O O O Si O O Si O O O Si Si O O O Si O O O Si O O Si O O Si Si Si O Si O O O O Si O O Si Si Si O Si Si O O O O Hf Hf O Hf Hf O O O Hf Hf O O O O O O O O O O Hf O O O Hf Hf Hf O O O O O O Hf O Hf O O O O O O O O O Hf Hf Hf O O O Hf O O O Hf O O Hf Hf Hf O O Hf O O Hf O O Hf O Hf Ge Rb Rb O Rb O Rb O Rb O O Rb O O Ge", "tags": "100010111110100100110000101010101110111100001000010111000110101000100110121112112212122212122221121221112221121211222221211111121211212222111122111111111111111", "positions_angstrom": [[0.083, 10.458, 9.936], [2.773, 7.508, 5.942], [5.548, 6.995, 6.746], [3.584, 1.217, 7.687], [1.368, 3.932, 10.296], [3.217, 6.475, 8.452], [0.071, 4.836, 10.351], [2.957, 3.738, 12.301], [4.23, 10.22, 10.035], [4.681, 10.153, 11.668], [8.353, 2.486, 9.04], [2.497, 7.604, 7.541], [2.845, 3.453, 10.72], [8.548, 8.969, 5.784], [0.393, 4.509, 6.52], [1.044, 8.668, 11.701], [6.854, 7.806, 7.258], [10.115, 5.268, 8.884], [3.971, 1.142, 9.291], [4.046, 8.763, 12.289], [9.142, 8.653, 8.354], [6.147, 5.694, 5.984], [2.276, 0.732, 5.554], [8.913, 0.657, 7.321], [2.78, 6.816, 10.025], [10.33, 0.14, 5.177], [0.443, 0.705, 12.539], [8.212, 4.478, 7.228], [0.084, 10.061, 11.558], [4.796, 1.503, 5.404], [9.328, 4.0, 11.034], [2.027, 4.667, 6.474], [6.367, 6.15, 16.019], [8.928, 9.689, 11.69], [5.349, 2.001, 9.565], [0.05, 9.358, 8.775], [5.467, 3.604, 9.424], [2.844, 1.957, 10.123], [6.354, 9.943, 11.728], [3.228, 6.326, 12.987], [6.69, 4.342, 6.685], [7.545, 0.778, 5.061], [4.416, 7.71, 5.79], [2.776, 3.269, 6.064], [7.698, 0.102, 11.139], [5.593, 3.934, 7.827], [2.401, 5.958, 5.506], [9.656, 5.201, 7.336], [9.346, 6.672, 6.725], [7.916, 1.734, 11.483], [8.824, 0.057, 5.789], [3.488, 4.775, 13.456], [1.356, 7.44, 10.642], [0.721, 8.003, 9.302], [1.202, 10.078, 5.882], [2.55, 5.073, 7.962], [4.798, 6.534, 8.106], [0.421, 6.183, 11.19], [4.118, 4.256, 10.031], [6.364, 1.635, 5.818], [6.767, 4.008, 10.353], [6.475, 1.238, 7.4], [8.1, 3.059, 10.53], [3.366, 1.736, 6.171], [7.773, 1.135, 8.383], [0.888, 9.844, 7.472], [4.097, 7.64, 13.475], [8.456, 7.984, 7.05], [6.737, 3.186, 5.573], [3.496, 8.124, 14.902], [7.542, 0.045, 9.529], [1.851, 8.677, 5.288], [4.356, 3.328, 19.525], [4.424, 2.192, 23.117], [4.467, 1.922, 18.026], [7.953, 3.835, 19.34], [3.086, 3.525, 16.525], [2.673, 1.044, 23.541], [6.532, 2.222, 19.402], [7.906, 9.093, 18.027], [2.671, 10.11, 22.013], [6.176, 10.108, 22.012], [9.432, 9.835, 19.919], [4.424, 3.445, 21.535], [2.766, 9.932, 19.905], [6.176, 8.736, 23.482], [9.674, 8.734, 23.493], [7.935, 8.697, 21.53], [2.444, 7.575, 19.115], [2.672, 6.296, 23.542], [6.125, 10.02, 19.875], [4.424, 0.721, 21.726], [9.671, 4.855, 22.018], [7.923, 5.973, 21.722], [6.175, 1.043, 23.54], [2.663, 2.19, 19.61], [7.718, 0.527, 18.951], [4.423, 7.443, 23.114], [5.97, 5.842, 18.028], [0.916, 8.697, 21.53], [7.926, 3.447, 21.533], [10.272, 7.375, 19.113], [7.07, 1.028, 17.026], [5.085, 4.623, 13.67], [0.923, 0.724, 21.724], [2.67, 4.856, 22.02], [4.422, 5.97, 21.727], [0.666, 2.708, 19.446], [1.533, 9.351, 17.338], [6.175, 3.485, 23.488], [2.687, 4.814, 19.965], [7.926, 0.724, 21.722], [1.653, 6.315, 16.968], [9.112, 2.157, 19.09], [0.922, 3.446, 21.538], [2.669, 8.736, 23.482], [6.173, 6.295, 23.54], [7.926, 2.191, 23.115], [6.173, 4.857, 22.017], [8.202, 7.847, 19.464], [4.425, 8.695, 21.53], [2.635, 4.374, 14.762], [4.294, 4.537, 17.869], [2.743, 0.672, 18.091], [7.996, 5.936, 18.541], [4.575, 7.269, 17.69], [0.796, 0.776, 18.764], [7.925, 7.443, 23.113], [6.18, 7.365, 19.544], [9.669, 3.483, 23.491], [0.851, 9.174, 19.298], [2.848, 7.893, 16.897], [0.92, 7.444, 23.114], [6.044, 4.685, 19.891], [9.67, 6.291, 23.542], [9.674, 10.105, 22.015], [9.673, 1.04, 23.543], [0.921, 5.972, 21.726], [4.571, 8.634, 19.369], [5.687, 7.254, 13.585], [4.95, 2.872, 15.799], [1.274, 5.857, 18.906], [2.673, 3.486, 23.493], [0.923, 2.19, 23.12], [6.344, 5.729, 14.343], [9.363, 6.222, 16.116], [6.248, 9.145, 15.868], [4.331, 0.925, 12.489], [2.409, 0.17, 14.244], [7.852, 5.284, 13.695], [0.098, 3.088, 13.734], [1.285, 3.883, 17.909], [7.634, 6.958, 11.425], [9.947, 4.559, 19.838], [2.304, 1.75, 16.422], [6.342, 2.184, 13.725], [6.992, 3.849, 17.458], [4.08, 9.663, 17.66], [5.991, 2.397, 17.158]]}, "run_times": ["melt and quench of 2 cells with the learned potential PET-MAD, 64 runs (159 atoms): 2,054 to 6,371 s each on 4 vCPUs (AMD EPYC, Intel Xeon).", "r²SCAN relaxation, 125 runs (159 atoms): 105 to 773 s each on 16 vCPUs (AMD EPYC, Intel Xeon).", "HSE06 single point, 4 runs (159 atoms): 440 to 1,208 s each on 16 vCPUs (AMD EPYC, Intel Xeon)."]}